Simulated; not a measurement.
{"material": "Pd(111) on TiSi-ended Ti₅Si₃(10−11) (Mn₅Si₃ structure)", "family": "metal films on ceramics with which they would react", "design": {"metal": "Pd(111)", "substrate": "Ti5Si3(10-11):TiSi"}, "interface": "Pd(111) on TiSi-ended Ti₅Si₃(10−11) (Mn₅Si₃ structure)", "metal_structure": "fcc", "model": "A clean film on a clean face, at 0 K. It is strained to a common cell with at least six of its atoms to a layer, and never to a smaller one or a multiple of that, even where the two lattices match, so it usually meets the face at many different sites. The work of adhesion is the work to part them, or twice the metal's surface energy if that is less. The contact angle follows from it by the Young–Dupré equation.", "method": "r²SCAN+rVV10 with PAW at 450 eV, in the DFT code. The learned potential PET-MAD searched for the face's reconstruction and the film's placing, and DFT relaxed the lowest that it found, with the ceramic's lower half held and the film's outer layers rigid. There is no dipole correction. Each material's crystal and surface energy, and an insulator's band edges, were calculated once beforehand, and aren't among this design's timed runs.", "check_against_measurements": {"summary": "This method failed its check. On 45 pairs that would react, changes in the work of adhesion were 1.3 J/m² from those of liquid drops, mostly read at second hand, where 0.45 was allowed and predicting none gives 0.94. Under half of the large changes had the right sign. The drops' works were divided by 0.78, for temperature. A real drop lies on the products of its reaction, while this film lies on the unreacted crystal. The angle was not scored, and the height and any barrier are unchecked.", "properties": {}}, "warnings": ["This face's ending names its highest atoms, or an ionic crystal's highest cation, which needn't make up its whole outer plane."], "caution": "Some of these results are doubtful; see the notes after them.", "work_of_adhesion_J_per_m2": 3.78, "work_to_part_J_per_m2": 4.77, "work_to_part_before_sides_relax_J_per_m2": 6.22, "work_to_part_by_PET_MAD_J_per_m2": 4.32, "given_back_as_sides_relax_J_per_m2": {"film": 1.2, "ceramic": 0.26}, "contact_angle_degrees": 0, "metal_surface_energy_J_per_m2": 1.89, "ceramic_surface_energy_mean_of_both_faces_J_per_m2": 2.6, "first_layer_above_highest_ceramic_atom_angstrom": 0.88, "first_layer_to_nearest_ceramic_atom": {"Pd–Ti": {"least_angstrom": 2.39, "mean_angstrom": 2.61, "film_atoms": 19, "film_atoms_near_the_least": 16, "near_means_within_angstrom": 0.35}, "Pd–Si": {"least_angstrom": 2.28, "mean_angstrom": 2.69, "film_atoms": 19, "film_atoms_near_the_least": 15, "near_means_within_angstrom": 0.35}}, "in_the_top_angstrom_of_a_cell_of_the_bare_face": "3 Ti and 3 Si", "area_angstrom2": 122.1, "film_principal_strains": [0.047, -0.0643], "angle_as_laid_between_film_shortest_in_plane_bond_and_face_shortest_repeat_degrees": 17.5, "k_mesh": [4, 2, 1], "crystals": ["Ti₅Si₃ is indexed in P63/mcm, with a = 7.432 Å, c = 5.100 Å, as DFT relaxed it. It started from the Crystallography Open Database's entry 1541130, which PET-MAD relaxed first."], "structure_relaxed_by_PET_MAD": {"cell_angstrom": [[3.064, 6.771, 0.0], [-14.963, 6.771, 0.0], [0.0, 0.0, 30.641]], "elements": ["Ti", "Ti", "Ti", "Ti", "Si", "Si", "Ti", "Ti", "Ti", "Ti", "Si", "Si", "Ti", "Ti", "Si", "Si", "Ti", "Ti", "Ti", "Ti", "Si", "Si", "Ti", "Ti", "Ti", "Ti", "Si", "Si", "Ti", "Ti", "Si", "Si", "Ti", "Ti", "Ti", "Ti", "Si", "Si", "Ti", "Ti", "Ti", "Ti", "Si", "Si", "Ti", "Ti", "Si", "Si", "Ti", "Ti", "Ti", "Ti", "Si", "Si", "Ti", "Ti", "Ti", "Ti", "Si", "Si", "Ti", "Ti", "Si", "Si", "Ti", "Ti", "Ti", "Ti", "Si", "Si", "Ti", "Ti", "Ti", "Ti", "Si", "Si", "Ti", "Ti", "Si", "Si", "Ti", "Ti", "Ti", "Ti", "Si", "Si", "Ti", "Ti", "Ti", "Ti", "Si", "Si", "Ti", "Ti", "Si", "Si", "Pd", "Pd", "Pd", "Pd", "Pd", "Pd", "Pd", "Pd", "Pd", "Pd", "Pd", "Pd", "Pd", "Pd", "Pd", "Pd", "Pd", "Pd", "Pd", "Pd", "Pd", "Pd", "Pd", "Pd", "Pd", "Pd", "Pd", "Pd", "Pd", "Pd", "Pd", "Pd", "Pd", "Pd", "Pd", "Pd", "Pd", "Pd", "Pd", "Pd", "Pd", "Pd", "Pd", "Pd", "Pd", "Pd", "Pd", "Pd", "Pd", "Pd", "Pd", "Pd", "Pd", "Pd", "Pd", "Pd", "Pd", "Pd", "Pd", "Pd", "Pd", "Pd", "Pd", "Pd", "Pd", "Pd", "Pd", "Pd", "Pd", "Pd", "Pd", "Pd", "Pd", "Pd", "Pd", "Pd"], "positions_angstrom": [[-3.651, 2.605, 5.5], [-9.601, 9.376, 5.5], [1.181, 2.77, 5.7], [-4.768, 9.541, 5.7], [-0.786, 6.891, 5.846], [-9.8, 6.891, 5.846], [1.796, 7.247, 5.846], [-7.218, 7.247, 5.846], [-5.739, 4.661, 6.399], [-11.688, 11.432, 6.399], [-4.654, 7.025, 6.165], [-13.667, 7.025, 6.165], [-2.682, 5.23, 6.44], [-8.632, 12.001, 6.44], [-1.295, 3.04, 6.533], [-7.244, 9.811, 6.533], [-2.668, 8.343, 7.215], [-11.682, 8.343, 7.215], [0.328, 4.964, 7.283], [-8.686, 4.964, 7.283], [-4.104, 3.46, 7.873], [-10.054, 10.23, 7.873], [-2.686, 1.252, 7.895], [-8.636, 8.023, 7.895], [0.307, 1.906, 8.243], [-5.643, 8.677, 8.243], [2.285, 6.273, 8.226], [-6.728, 6.273, 8.226], [-4.134, 5.951, 8.548], [-13.148, 5.951, 8.548], [-1.558, 6.375, 8.6], [-10.572, 6.375, 8.6], [-6.443, 3.924, 9.23], [-12.392, 10.694, 9.23], [-1.888, 3.914, 9.218], [-7.838, 10.685, 9.218], [-3.666, 8.21, 9.786], [-12.68, 8.21, 9.786], [-1.084, 8.627, 9.914], [-10.098, 8.627, 9.914], [0.384, 5.937, 10.229], [-8.629, 5.937, 10.229], [-1.565, 1.589, 10.231], [-7.514, 8.36, 10.231], [-5.594, 6.61, 10.554], [-14.608, 6.61, 10.554], [-4.212, 4.385, 10.652], [-10.162, 11.156, 10.652], [0.375, 2.907, 11.245], [-5.57, 9.673, 11.231], [-2.563, 6.255, 11.212], [-11.586, 6.252, 11.219], [2.014, 4.781, 11.857], [-7.002, 4.772, 11.851], [-2.54, 9.319, 11.904], [-11.554, 9.311, 11.915], [-2.578, 3.228, 12.252], [-8.523, 9.986, 12.257], [-0.622, 7.563, 12.25], [-9.628, 7.538, 12.217], [-1.104, 0.554, 12.565], [-7.038, 7.3, 12.55], [-4.449, 7.696, 12.631], [-13.481, 7.702, 12.656], [-0.372, 5.234, 13.276], [-9.358, 5.22, 13.293], [-4.765, 5.233, 13.219], [-10.719, 12.008, 13.262], [-0.644, 2.783, 13.863], [-6.572, 9.519, 13.86], [-3.991, 9.904, 13.961], [-13.041, 9.917, 13.963], [-2.511, 7.285, 14.232], [-11.501, 7.283, 14.198], [-4.465, 2.929, 14.236], [-10.445, 9.685, 14.277], [0.486, 7.959, 14.61], [-8.57, 7.915, 14.539], [1.884, 5.66, 14.502], [-7.079, 5.644, 14.519], [-2.548, 4.181, 15.303], [-8.448, 10.905, 15.21], [-5.444, 7.52, 15.181], [-14.555, 7.599, 15.285], [-0.906, 6.119, 15.879], [-9.912, 6.123, 15.926], [0.424, 3.903, 16.082], [-8.527, 3.935, 16.022], [-5.477, 4.555, 16.308], [-11.443, 11.404, 16.205], [-3.637, 8.885, 16.324], [-12.618, 8.951, 16.343], [-4.183, 1.874, 16.618], [-10.022, 8.654, 16.777], [-1.659, 2.308, 16.909], [-7.29, 8.95, 16.489], [-9.275, 13.088, 16.47], [-5.156, 15.554, 18.591], [-6.676, 13.428, 18.397], [-11.309, 13.156, 18.202], [-10.04, 10.786, 18.226], [-8.932, 14.938, 18.442], [-11.672, 15.735, 18.163], [-13.571, 13.206, 16.733], [-9.809, 17.615, 18.18], [-14.93, 14.593, 18.558], [-12.676, 18.624, 18.101], [-17.618, 16.253, 18.41], [-18.134, 13.254, 16.794], [-15.178, 17.472, 18.032], [-19.636, 18.018, 18.392], [-20.336, 15.333, 17.988], [-17.228, 19.393, 18.356], [-22.363, 17.868, 17.748], [-19.427, 20.086, 16.736], [-8.293, 13.424, 20.597], [-8.578, 10.617, 20.592], [-5.907, 14.485, 20.779], [-10.347, 15.251, 20.647], [-10.635, 12.364, 20.624], [-7.914, 16.317, 20.552], [-12.332, 17.05, 20.49], [-12.716, 14.178, 20.442], [-13.013, 11.346, 20.7], [-14.704, 16.072, 20.673], [-15.052, 13.014, 20.645], [-16.766, 17.782, 20.561], [-17.013, 14.83, 20.592], [-14.397, 18.839, 20.415], [-18.803, 19.569, 20.562], [-19.116, 16.635, 20.642], [-16.37, 20.645, 20.56], [-21.179, 18.426, 20.572], [-21.486, 15.6, 20.616], [-7.463, 14.816, 22.894], [-7.804, 11.965, 22.894], [-8.146, 9.114, 22.894], [-9.503, 16.598, 22.894], [-9.844, 13.747, 22.894], [-10.186, 10.896, 22.894], [-11.543, 18.38, 22.894], [-11.885, 15.529, 22.894], [-12.226, 12.678, 22.894], [-13.925, 17.311, 22.894], [-14.266, 14.46, 22.894], [-15.965, 19.092, 22.894], [-16.306, 16.242, 22.894], [-16.647, 13.391, 22.894], [-18.005, 20.874, 22.894], [-18.346, 18.024, 22.894], [-18.687, 15.173, 22.894], [-20.386, 19.805, 22.894], [-20.728, 16.954, 22.894], [-9.278, 12.203, 25.141], [-6.556, 16.123, 25.141], [-6.897, 13.272, 25.141], [-11.318, 13.985, 25.141], [-11.66, 11.134, 25.141], [-8.937, 15.054, 25.141], [-13.358, 15.766, 25.141], [-13.7, 12.916, 25.141], [-10.977, 16.836, 25.141], [-15.74, 14.697, 25.141], [-13.017, 18.617, 25.141], [-17.78, 16.479, 25.141], [-18.121, 13.628, 25.141], [-15.398, 17.548, 25.141], [-19.82, 18.261, 25.141], [-20.161, 15.41, 25.141], [-17.439, 19.33, 25.141], [-22.201, 17.192, 25.141], [-19.479, 21.112, 25.141]]}, "structure_relaxed_by_DFT": {"cell_angstrom": [[3.064, 6.771, 0.0], [-14.963, 6.771, 0.0], [0.0, 0.0, 30.641]], "elements": ["Ti", "Ti", "Ti", "Ti", "Si", "Si", "Ti", "Ti", "Ti", "Ti", "Si", "Si", "Ti", "Ti", "Si", "Si", "Ti", "Ti", "Ti", "Ti", "Si", "Si", "Ti", "Ti", "Ti", "Ti", "Si", "Si", "Ti", "Ti", "Si", "Si", "Ti", "Ti", "Ti", "Ti", "Si", "Si", "Ti", "Ti", "Ti", "Ti", "Si", "Si", "Ti", "Ti", "Si", "Si", "Ti", "Ti", "Ti", "Ti", "Si", "Si", "Ti", "Ti", "Ti", "Ti", "Si", "Si", "Ti", "Ti", "Si", "Si", "Ti", "Ti", "Ti", "Ti", "Si", "Si", "Ti", "Ti", "Ti", "Ti", "Si", "Si", "Ti", "Ti", "Si", "Si", "Ti", "Ti", "Ti", "Ti", "Si", "Si", "Ti", "Ti", "Ti", "Ti", "Si", "Si", "Ti", "Ti", "Si", "Si", "Pd", "Pd", "Pd", "Pd", "Pd", "Pd", "Pd", "Pd", "Pd", "Pd", "Pd", "Pd", "Pd", "Pd", "Pd", "Pd", "Pd", "Pd", "Pd", "Pd", "Pd", "Pd", "Pd", "Pd", "Pd", "Pd", "Pd", "Pd", "Pd", "Pd", "Pd", "Pd", "Pd", "Pd", "Pd", "Pd", "Pd", "Pd", "Pd", "Pd", "Pd", "Pd", "Pd", "Pd", "Pd", "Pd", "Pd", "Pd", "Pd", "Pd", "Pd", "Pd", "Pd", "Pd", "Pd", "Pd", "Pd", "Pd", "Pd", "Pd", "Pd", "Pd", "Pd", "Pd", "Pd", "Pd", "Pd", "Pd", "Pd", "Pd", "Pd", "Pd", "Pd", "Pd", "Pd", "Pd"], "positions_angstrom": [[-3.651, 2.605, 5.5], [-9.601, 9.376, 5.5], [1.181, 2.77, 5.7], [-4.768, 9.541, 5.7], [-0.786, 6.891, 5.846], [-9.8, 6.891, 5.846], [1.796, 7.247, 5.846], [-7.218, 7.247, 5.846], [-5.739, 4.661, 6.399], [-11.688, 11.432, 6.399], [-4.654, 7.025, 6.165], [-13.667, 7.025, 6.165], [-2.682, 5.23, 6.44], [-8.632, 12.001, 6.44], [-1.295, 3.04, 6.533], [-7.244, 9.811, 6.533], [-2.668, 8.343, 7.215], [-11.682, 8.343, 7.215], [0.328, 4.964, 7.283], [-8.686, 4.964, 7.283], [-4.104, 3.46, 7.873], [-10.054, 10.23, 7.873], [-2.686, 1.252, 7.895], [-8.636, 8.023, 7.895], [0.307, 1.906, 8.243], [-5.643, 8.677, 8.243], [2.285, 6.273, 8.226], [-6.728, 6.273, 8.226], [-4.134, 5.951, 8.548], [-13.148, 5.951, 8.548], [-1.558, 6.375, 8.6], [-10.572, 6.375, 8.6], [-6.443, 3.924, 9.23], [-12.392, 10.694, 9.23], [-1.888, 3.914, 9.218], [-7.838, 10.685, 9.218], [-3.666, 8.21, 9.786], [-12.68, 8.21, 9.786], [-1.084, 8.627, 9.914], [-10.098, 8.627, 9.914], [0.384, 5.937, 10.229], [-8.629, 5.937, 10.229], [-1.565, 1.589, 10.231], [-7.514, 8.36, 10.231], [-5.594, 6.61, 10.554], [-14.608, 6.61, 10.554], [-4.212, 4.385, 10.652], [-10.162, 11.156, 10.652], [0.388, 2.902, 11.238], [-5.558, 9.666, 11.23], [-2.558, 6.252, 11.192], [-11.583, 6.252, 11.203], [2.007, 4.788, 11.871], [-7.01, 4.779, 11.868], [-2.537, 9.324, 11.888], [-11.549, 9.314, 11.9], [-2.57, 3.226, 12.234], [-8.512, 9.982, 12.246], [-0.62, 7.565, 12.243], [-9.618, 7.533, 12.206], [-1.105, 0.558, 12.551], [-7.032, 7.306, 12.546], [-4.429, 7.686, 12.611], [-13.473, 7.692, 12.64], [-0.359, 5.245, 13.276], [-9.347, 5.225, 13.307], [-4.74, 5.225, 13.185], [-10.691, 11.992, 13.224], [-0.639, 2.783, 13.853], [-6.576, 9.513, 13.899], [-3.98, 9.89, 13.95], [-13.034, 9.905, 13.929], [-2.48, 7.269, 14.184], [-11.481, 7.276, 14.154], [-4.455, 2.92, 14.216], [-10.446, 9.673, 14.268], [0.514, 7.938, 14.604], [-8.57, 7.896, 14.536], [1.906, 5.645, 14.46], [-7.055, 5.631, 14.498], [-2.519, 4.164, 15.262], [-8.453, 10.907, 15.166], [-5.4, 7.479, 15.138], [-14.517, 7.575, 15.268], [-0.918, 6.116, 15.854], [-9.929, 6.13, 15.913], [0.444, 3.909, 16.039], [-8.48, 3.962, 16.015], [-5.428, 4.533, 16.261], [-11.404, 11.379, 16.105], [-3.65, 8.872, 16.299], [-12.592, 8.962, 16.3], [-4.199, 1.875, 16.556], [-10.009, 8.698, 16.759], [-1.688, 2.35, 16.992], [-7.241, 8.968, 16.449], [-9.311, 13.062, 16.402], [-5.156, 15.611, 18.538], [-6.621, 13.44, 18.355], [-11.338, 13.176, 18.121], [-10.013, 10.848, 18.156], [-8.898, 14.872, 18.372], [-11.6, 15.746, 18.089], [-13.564, 13.204, 16.7], [-9.725, 17.59, 18.129], [-14.994, 14.541, 18.485], [-12.661, 18.534, 18.028], [-17.602, 16.192, 18.374], [-18.132, 13.26, 16.762], [-15.187, 17.474, 18.006], [-19.558, 17.996, 18.32], [-20.336, 15.312, 17.951], [-17.216, 19.384, 18.293], [-22.328, 17.901, 17.705], [-19.414, 20.107, 16.717], [-8.273, 13.42, 20.533], [-8.564, 10.623, 20.513], [-5.882, 14.467, 20.691], [-10.333, 15.237, 20.56], [-10.628, 12.344, 20.512], [-7.897, 16.301, 20.456], [-12.322, 17.016, 20.406], [-12.703, 14.158, 20.369], [-13.012, 11.316, 20.616], [-14.7, 16.047, 20.573], [-15.045, 12.988, 20.562], [-16.763, 17.763, 20.479], [-17.01, 14.81, 20.535], [-14.381, 18.806, 20.352], [-18.78, 19.553, 20.492], [-19.118, 16.608, 20.565], [-16.36, 20.626, 20.472], [-21.16, 18.424, 20.474], [-21.479, 15.577, 20.55], [-7.459, 14.821, 22.792], [-7.8, 11.97, 22.792], [-8.142, 9.119, 22.792], [-9.499, 16.603, 22.792], [-9.841, 13.752, 22.792], [-10.182, 10.901, 22.792], [-11.54, 18.385, 22.792], [-11.881, 15.534, 22.792], [-12.222, 12.683, 22.792], [-13.921, 17.316, 22.792], [-14.262, 14.465, 22.792], [-15.961, 19.098, 22.792], [-16.302, 16.247, 22.792], [-16.643, 13.396, 22.792], [-18.001, 20.879, 22.792], [-18.342, 18.028, 22.792], [-18.684, 15.178, 22.792], [-20.382, 19.81, 22.792], [-20.724, 16.959, 22.792], [-9.274, 12.208, 25.039], [-6.552, 16.128, 25.039], [-6.893, 13.277, 25.039], [-11.314, 13.99, 25.039], [-11.656, 11.139, 25.039], [-8.933, 15.059, 25.039], [-13.354, 15.772, 25.039], [-13.696, 12.921, 25.039], [-10.973, 16.841, 25.039], [-15.736, 14.702, 25.039], [-13.013, 18.622, 25.039], [-17.776, 16.484, 25.039], [-18.117, 13.633, 25.039], [-15.395, 17.553, 25.039], [-19.816, 18.266, 25.039], [-20.157, 15.415, 25.039], [-17.435, 19.335, 25.039], [-22.198, 17.197, 25.039], [-19.475, 21.117, 25.039]]}, "work_of_adhesion_is_capped": "The calculated work to part is larger than the metal's own work of cohesion, so the work of adhesion is the latter. The work to part is the interface's, and a margin of under about 0.1 J/m² doesn't settle which would break first.", "notes_on_the_results": {"warnings": ["The first layer's atoms have moved sideways against one another by 0.8 Å in rms, so that layer has turned or rearranged under the rest of the film, and the results are for that structure. In PET-MAD this placing takes 4.32 J/m² to part, against a median of 4.32 for all 16.", "The first layer has been pulled out of shape. For 4 of its 19 Pd, the nearest atom of the film's other layers is 3.85 to 4.27 Å away, against 2.70 Å as it was laid. Parting the film just behind that layer wasn't calculated.", "The ceramic's top, from which the height is taken, is at its highest Si, and 0.42 Å above the bare face's. Of the atoms in its outer 1 Å, 1 of 6 Si has risen by 0.58 Å and 3 of 6 Ti have risen by 0.12 to 0.28 Å. The rest have kept their heights within 0.1 Å.", "Relaxed from where they part, the two sides would give 5.12 J/m². The work to part is less, since a side lies lower when it's relaxed as it was first made.", "In every placing that PET-MAD tried, some atom left its layer, so this interface is not abrupt.", "By PET-MAD's energies of known phases, these two would react, by 0.43 eV an atom. This is their contact before any new phase has grown."]}, "run_times": ["search of a film's placings with PET-MAD (172 atoms): 239 s on 16 vCPUs (Intel Xeon).", "r²SCAN+rVV10 relaxation of a slab, 6 runs (76 to 172 atoms): 81 to 2,820 s each on 16 vCPUs (AMD EPYC, Intel Xeon)."]}